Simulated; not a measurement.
{"formula": "ZrPt2Au", "space_group": "I4/mmm", "property": "electric field gradients and quadrupole couplings", "method": {"name": "r²SCAN", "program": "dft", "known_error": "These runs use's own PAW data, which differ from the ground state's."}, "notes": ["The gradients are for atoms at rest. Vzz is the tensor's principal value of largest size. A coupling is the size of eQVzz/h, for the isotope's tabulated quadrupole moment Q (Stone, IAEA, INDC(NDS)-0833, 2021).", "Spin–orbit coupling is left out, which can move the gradients at and beside Pt and Au. In our tests it moved some heavy elements' by next to nothing, and Bi's in Bi₂Se₃ by over half.", "We haven't compared a gradient at Pt with measurement, so the known error doesn't cover it."], "caution": "Some of these results are doubtful; see the notes after them.", "values": {"sites": {"Zr": {"Vzz_1e21_V_per_m2": -2.98, "asymmetry": 0.0, "isotope": "91Zr", "quadrupole_coupling_size_MHz": 12.7, "highest_NQR_line_MHz": 3.8}, "Pt": {"Vzz_1e21_V_per_m2": 1.94, "asymmetry": 0.0}, "Au": {"Vzz_1e21_V_per_m2": -16.8, "asymmetry": 0.0, "Vzz_axis": "along c", "isotope": "197Au", "quadrupole_coupling_size_MHz": 222, "highest_NQR_line_MHz": 111}}}, "structure": {"cell": {"a": 4.082, "c": 8.102}, "sites": [["Zr", "2a", 0, 0, 0], ["Pt", "4d", 0, 0.5, 0.25], ["Au", "2b", 0, 0, 0.5]], "relaxed_in": "r²SCAN", "starting_structure": "a calculated one from the Alexandria database"}, "ground_state": {"method": "r²SCAN", "program": "dft", "energy_above_hull_meV_per_atom": 26, "magnetic_order": "none"}, "notes_on_the_results": {"notes": ["By Löwdin's projections in the DFT code, Au's d orbitals hold 9.60 electrons, and dxy + dx²−y² − (dxz + dyz)/2 − dz² is −0.05, with z along the axis of Vzz. These counts move charge from anions to cations, so they compare only between sites with like neighbours, and to about 0.03 electron. A positive imbalance makes Vzz more positive, but uneven p orbitals, which aren't counted, often outweigh it.", "The gradient at Pt is what is left of large parts that cancel.", "The gradient at Au is less sure than the known error says. Those of linear gold(I) were 11 to 38% too small, and those of square-planar gold(III) up to 1.9 mm/s off, most of all where the measured one is near zero.", "At Zr and Pt, a coarser mesh of k-points may change the gradient by up to a quarter, or by 0.04 × 10²¹ V/m² where it is small."]}, "run_times": {"this_property": ["r²SCAN single point with electric field gradients (4 atoms, 16,000 k-points): 85 s on 4 vCPUs (Intel Xeon).", "r²SCAN single point with electric field gradients on a coarser k-mesh as a check (4 atoms, 5,488 k-points): 73 s on 4 vCPUs (Intel Xeon).", "r²SCAN single point (4 atoms, 3,456 k-points): 19 s on 4 vCPUs (AMD EPYC).", "Together these used 12 vCPU-minutes."]}}